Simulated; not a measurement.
{"formula": "CsK2Sb", "space_group": "Fm-3m", "property": "point defect", "of": {"defect": "Cs on K's site"}, "method": {"name": "HSE06 supercell at one k-point, with the atoms held where r²SCAN+rVV10 left them after a search in PBEsol, and corrected for its size", "program": "VASP 6.6.1, with our DFT code for the band gap and the permittivities, and pydefect 0.10.1 for the correction"}, "notes": ["Charges from +2 to −2 were calculated, in a supercell of 48 atoms whose images lie 12.1 Å apart. There, at one mean-value k-point, away from Γ, VASP relaxed 15 defect structures with PBEsol, and then, with r²SCAN+rVV10, the best at each charge that the defect held. A relaxation stops, often at its first step in the second functional, once it is predicted to gain under 4 meV more in the first or 8 meV in the second, and that gain is counted. One that runs out of steps may have up to 50 meV left. The size correction (after Kumagai and Oba) uses a static permittivity of 13.3.", "An electron that might trap itself beside it wasn't sought. Only the nearest neighbours are listed, so longer bonds may be left out.", "The remaining notes are on the crystal's structure and ground state.", "The gap in r²SCAN+rVV10 is typically 20 to 30% too narrow, by our tests.", "With spin–orbit coupling a gap in r²SCAN+rVV10 is usually too narrow, so it needn't be nearer the real one than the gap without."], "values": {"host_band_gap_eV": 1.77, "stable_charges": [0], "transition_levels": []}, "structure": {"cell": {"a": 8.547}, "sites": [["Cs", "4a", 0, 0, 0], ["K", "8c", 0.25, 0.25, 0.25], ["Sb", "4b", 0.5, 0.5, 0.5]], "relaxed_in": "r²SCAN+rVV10", "starting_structure": "a calculated one from the Materials Project"}, "ground_state": {"method": "r²SCAN+rVV10", "program": "our DFT code", "energy_above_hull_meV_per_atom": 0, "magnetic_order": "none"}, "notes_on_the_results": {"notes": ["VASP then ran HSE06 on one of the defect's structures and on the perfect cell, with the atoms held. Those are the states that were stable in r²SCAN or might become so, and the hybrid hasn't tested any other charge. The valence-band top is the perfect cell's highest level, moved by r²SCAN's step from its k-point to the true top, and the gap of 1.8 eV is HSE06's by our DFT code. These values leave out spin–orbit coupling, which narrows the ground state's gap by 0.15 eV.", "The defect is neutral at every Fermi level, with no level found in the gap. No positive state was found to be stable in the gap. No negative state was found to be stable in the gap.", "Counting from the valence-band top, the study from r²SCAN+rVV10's energies, in the same gap, has no level in the gap.", "At a charge of 0, it has 4 Cs at 3.76 to 3.80 Å, 4 Sb at 3.78 to 3.81 Å and 6 K at 4.20 to 4.36 Å, where K had 4 Cs at 3.70 Å, 4 Sb at 3.70 Å and 6 K at 4.27 Å."], "on_the_method": {"known_error": "This sort of defect wasn't checked systematically, but donors' levels deeper than 0.1 eV were 0.3 eV from measured ones on average, and anion vacancies' 0.5 eV."}}, "run_times": {"this_property": ["Our DFT code, r²SCAN single point, 2 runs (4 atoms): 3 s (4×4×4 k-mesh) and 3 s (6×6×6 k-mesh) on 4 vCPUs (AMD EPYC).", "Our DFT code, r²SCAN single point with band energies, 2 runs (4 atoms, 4×4×4 k-mesh): 3 s (bands at 11 k-points) and 4 s (bands at 32 k-points) on 4 vCPUs (AMD EPYC).", "Our DFT code, HSE06 single point with band energies (4 atoms, 4×4×4 k-mesh, bands at 1 k-point): 14 s on 16 vCPUs (AMD EPYC).", "Our DFT code, r²SCAN single point with band energies (4 atoms, 5×5×5 k-mesh, bands at 4 k-points): 5 s on 4 vCPUs (AMD EPYC).", "Our DFT code, r²SCAN DFPT Γ-point phonons, permittivity and Born charges with their ground state (4 atoms, 5×5×5 k-mesh, further k-points of its own for the field's response): 35 s on 4 vCPUs (AMD EPYC).", "pydefect, finite-size charge corrections, 14 runs: 2 to 3 s each on 4 vCPUs (Intel Xeon), summing to 29 s.", "Its runs, timed or not, include those on the perfect crystal, and the semilocal search for the defect's structures."]}}